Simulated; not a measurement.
{"formula": "SrCaPd4Ge2", "space_group": "P-6m2", "property": "orbital make-up of the electronic states", "method": {"name": "r²SCAN, with Löwdin's projections of the states", "program": "our DFT code", "known_error": "In our tests on 61 crystals, our DFT code and VASP agreed within 0.05 eV on a centre and 1 point on a share nine times in ten, but another choice of orbitals often changes a share by 10 to 60% of itself, and typically moves a centre by 0.1 eV, or by 0.3 for an early metal's d and 0.7 for a metal's p."}, "notes": ["Our DFT code projects the states on free atoms' orbitals, made orthogonal by Löwdin's method, and our own script averages over energy, so counts and shares are approximate.", "A shell's centre is the mean energy of the middle 80% of its filled states, over all its element's atoms, and its marks are the means around their 10% and 90% points. Its count includes its share of the bonds, so a formally empty shell has one too.", "Energies are from the Fermi level, and states are counted down to −12 eV, or −17 for Ge 4s and Ge 4p. A shell may have gaps between its marks, so its centre is a mean and needn't be a level. Weight in a distant band can pull a mark far out, and the centre too.", "Densities of states are of both spins, and are converged to about 5%, except beside narrow peaks and in dips. Those at the Fermi level are averaged over about 0.1 eV, so beside a steep edge they take in its tail.", "The rest of the states lies in shells that aren't named, such as most elements' outer s, or in no orbital, as between the atoms. Most metals' empty p shells aren't projected on, so their neighbours' counts and shares take in part of that weight.", "The empty d shells of Sr and Ca are projected on for the shares, and not for the counts.", "The d shells of Sr and Ca are wide enough to take in part of the neighbours' states, so their weight at the Fermi level can be too high."], "values": {"filled_shells": {"Pd 4d": {"electrons_per_atom": 9.4, "centre_eV": -3.26, "lower_mark_eV": -4.9, "upper_mark_eV": -1.9}, "Ge 4s": {"electrons_per_atom": 1.5, "centre_eV": -8.97, "lower_mark_eV": -10.0, "upper_mark_eV": -2.7}, "Ge 4p": {"electrons_per_atom": 3.2, "centre_eV": -3.16, "lower_mark_eV": -5.5, "upper_mark_eV": -0.4}}, "states_at_the_fermi_level_per_eV_per_atom": 0.48, "mean_states_per_eV_per_atom_in_ranges_from_the_fermi_level": {"−1.5 to 0 eV": 0.39, "−0.3 to 0 eV": 0.49, "0 to 0.3 eV": 0.49, "0 to 1.5 eV": 0.44}, "shares_at_the_fermi_level_percent": {"Ge 4p": 36, "Pd 4d": 28, "Sr 4d": 9, "Ca 3d": 6, "Ge 4s": 2, "the rest": 18}, "states_at_the_fermi_level_per_eV_per_atom_of_its_element": {"Sr 4d": 0.34, "Ca 3d": 0.25, "Pd 4d": 0.27, "Ge 4s": 0.04, "Ge 4p": 0.7}}, "structure": {"cell": {"a": 4.355, "c": 10.067}, "sites": [["Sr", "1a", 0, 0, 0], ["Ca", "1d", "1/3", "2/3", 0.5], ["Pd", "2g", 0, 0, 0.3145], ["Pd", "2h", "1/3", "2/3", 0.2071], ["Ge", "2i", "2/3", "1/3", 0.2606]], "relaxed_in": "r²SCAN", "starting_structure": "a calculated one from the Open Quantum Materials Database"}, "ground_state": {"method": "r²SCAN", "program": "our DFT code", "energy_above_hull_meV_per_atom": 66, "magnetic_order": "none"}, "notes_on_the_results": {"notes": ["Within 1.5 eV of the Fermi level the density of states, per eV and atom and averaged over about 0.1 eV, is highest (0.50) at +0.25 eV. Within 1.5 eV of the Fermi level it is lowest (0.27) at −1.35 eV."]}, "run_times": {"this_property": ["Our DFT code, r²SCAN single point with density of states, 2 runs (8 atoms, 400 k-points, 2,023-point k-mesh for the density of states): 51 to 60 s each on 4 vCPUs (AMD EPYC).", "Of these, the runs added for the analysis of the shells (methods run: r²SCAN) used 4.0 vCPU-minutes.", "Of these, the runs added for the analysis of the Fermi level (methods run: r²SCAN) used 3.4 vCPU-minutes.", "A calculation may also rest on runs that weren't added for it."]}}